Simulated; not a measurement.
{"series": "Ions by the loss of X from B(OH)X2, in the gas", "what_changes": "the ligand X", "about": "These values are gathered from the members' own records, and the series may have further members that aren't given here. A pair of members is compared in the methods that have both. The methods disagree on it if two put it in opposite orders, each by more than any stated margin, and it's otherwise too close to tell if one is within that margin. Signs are counted likewise. A percentage is null where the mean size is within the margin. Agreement between methods doesn't show that they're right.", "quantities": [{"quantity": "the threshold at 0 K of dissociative attachment, with the electron on what is lost, in eV", "methods_and_checks": ["A threshold is the least energy that an electron has to bring for the parts at rest, with no barrier or resonance calculated, and a negative one means that the step gives out energy. Single points in PySCF, in a triple-zeta basis with diffuse functions (quadruple zeta for CCSD(T)), on ωB97X-D3(BJ) structures, with a shared spin–orbit shift and, unless the value is vertical, zero-point energy. A member may never have been made. Each ion has the lowest form that any start reached. Other isomers weren't searched for, and may lie lower. Thresholds of attachment aren't checked against measurements."], "members": [{"member": "e⁻ + BH2(OH) → BH(OH) + H⁻ (X = H)", "ωB97M-V": 3.69, "PBE0-D3(BJ)": 3.66, "r²SCAN-D4": 3.53, "B2GP-PLYP-D3(BJ)": 3.84, "CCSD(T)": 3.7}, {"member": "e⁻ + BMe2(OH) → BMe(OH) + CH3⁻ (X = Me)", "ωB97M-V": 4.42, "PBE0-D3(BJ)": 4.36, "r²SCAN-D4": 4.2, "B2GP-PLYP-D3(BJ)": 4.36, "CCSD(T)": 4.33}, {"member": "e⁻ + BF2(OH) → BF(OH) + F⁻ (X = F)", "ωB97M-V": 3.95, "PBE0-D3(BJ)": 3.84, "r²SCAN-D4": 3.79, "B2GP-PLYP-D3(BJ)": 3.84, "CCSD(T)": 3.92}, {"member": "e⁻ + BCl2(OH) → BCl(OH) + Cl⁻ (X = Cl)", "ωB97M-V": 1.64, "PBE0-D3(BJ)": 1.55, "r²SCAN-D4": 1.44, "B2GP-PLYP-D3(BJ)": 1.55, "CCSD(T)": 1.59}], "agreement": {"margin": 0.05, "all methods": {"on_each_member's_sign": {"agree": 4, "disagree": 0}, "on_each_pair's_order": {"agree": 5, "disagree": 0, "too_close_to_tell": 1}}, "PBE0-D3(BJ) against ωB97M-V": {"on_each_member's_sign": {"agree": 4, "disagree": 0}, "on_each_pair's_order": {"agree": 6, "disagree": 0}, "mean_difference": -0.0725, "mean_absolute_difference_as_percent_of_the_mean_size": 2.1, "mean_absolute_difference_in_changes_between_members_as_percent_of_their_mean_size": 3.1}, "r²SCAN-D4 against ωB97M-V": {"on_each_member's_sign": {"agree": 4, "disagree": 0}, "on_each_pair's_order": {"agree": 6, "disagree": 0}, "mean_difference": -0.185, "mean_absolute_difference_as_percent_of_the_mean_size": 5.4, "mean_absolute_difference_in_changes_between_members_as_percent_of_their_mean_size": 2.6}, "B2GP-PLYP-D3(BJ) against ωB97M-V": {"on_each_member's_sign": {"agree": 4, "disagree": 0}, "on_each_pair's_order": {"agree": 5, "disagree": 0, "too_close_to_tell": 1}, "mean_difference": -0.0275, "mean_absolute_difference_as_percent_of_the_mean_size": 3.0, "mean_absolute_difference_in_changes_between_members_as_percent_of_their_mean_size": 9.4}, "CCSD(T) against ωB97M-V": {"on_each_member's_sign": {"agree": 4, "disagree": 0}, "on_each_pair's_order": {"agree": 6, "disagree": 0}, "mean_difference": -0.04, "mean_absolute_difference_as_percent_of_the_mean_size": 1.3, "mean_absolute_difference_in_changes_between_members_as_percent_of_their_mean_size": 3.7}}}, {"quantity": "the threshold at 0 K of dissociative ionisation, in eV", "methods_and_checks": ["A threshold is the least energy that an electron has to bring for the parts at rest, with no barrier or resonance calculated, and a negative one means that the step gives out energy. Single points in PySCF, in a triple-zeta basis with diffuse functions (quadruple zeta for CCSD(T)), on ωB97X-D3(BJ) structures, with a shared spin–orbit shift and, unless the value is vertical, zero-point energy. A member may never have been made. Each ion has the lowest form that any start reached. Other isomers weren't searched for, and may lie lower. The check that follows covers only the members that are marked as within it. On 16 measured thresholds of dissociative ionisation (of halomethanes, three hydrides and three carbonyls), ωB97M-V is off by a mean of 0.25 eV (2.1%), which passes the limit of 3% that was set beforehand, as do its trends."], "members": [{"member": "e⁻ + BH2(OH) → BH(OH)⁺ + H + 2 e⁻ (X = H)", "ωB97M-V": 11.28, "PBE0-D3(BJ)": 11.33, "r²SCAN-D4": 11.36, "B2GP-PLYP-D3(BJ)": 11.27, "CCSD(T)": 11.38}, {"member": "e⁻ + BMe2(OH) → BMe(OH)⁺ + CH3 + 2 e⁻ (X = Me)", "ωB97M-V": 10.5, "PBE0-D3(BJ)": 10.54, "r²SCAN-D4": 10.37, "B2GP-PLYP-D3(BJ)": 10.46, "CCSD(T)": 10.6}, {"member": "e⁻ + BF2(OH) → BF(OH)⁺ + F + 2 e⁻ (X = F)", "ωB97M-V": 14.77, "PBE0-D3(BJ)": 14.77, "r²SCAN-D4": 14.85, "B2GP-PLYP-D3(BJ)": 14.79, "CCSD(T)": 14.89}, {"member": "e⁻ + BCl2(OH) → BCl(OH)⁺ + Cl + 2 e⁻ (X = Cl)", "ωB97M-V": 12.14, "PBE0-D3(BJ)": 12.22, "r²SCAN-D4": 12.21, "B2GP-PLYP-D3(BJ)": 12.09, "CCSD(T)": 12.19}], "agreement": {"margin": 0.05, "all methods": {"on_each_member's_sign": {"agree": 4, "disagree": 0}, "on_each_pair's_order": {"agree": 6, "disagree": 0}}, "PBE0-D3(BJ) against ωB97M-V": {"on_each_member's_sign": {"agree": 4, "disagree": 0}, "on_each_pair's_order": {"agree": 6, "disagree": 0}, "mean_difference": 0.0425, "mean_absolute_difference_as_percent_of_the_mean_size": 0.3, "mean_absolute_difference_in_changes_between_members_as_percent_of_their_mean_size": 1.8}, "r²SCAN-D4 against ωB97M-V": {"on_each_member's_sign": {"agree": 4, "disagree": 0}, "on_each_pair's_order": {"agree": 6, "disagree": 0}, "mean_difference": 0.025, "mean_absolute_difference_as_percent_of_the_mean_size": 0.7, "mean_absolute_difference_in_changes_between_members_as_percent_of_their_mean_size": 4.7}, "B2GP-PLYP-D3(BJ) against ωB97M-V": {"on_each_member's_sign": {"agree": 4, "disagree": 0}, "on_each_pair's_order": {"agree": 6, "disagree": 0}, "mean_difference": -0.02, "mean_absolute_difference_as_percent_of_the_mean_size": 0.2, "mean_absolute_difference_in_changes_between_members_as_percent_of_their_mean_size": 1.8}, "CCSD(T) against ωB97M-V": {"on_each_member's_sign": {"agree": 4, "disagree": 0}, "on_each_pair's_order": {"agree": 6, "disagree": 0}, "mean_difference": 0.0925, "mean_absolute_difference_as_percent_of_the_mean_size": 0.8, "mean_absolute_difference_in_changes_between_members_as_percent_of_their_mean_size": 1.5}}}, {"quantity": "the threshold at 0 K of dissociative attachment, with the electron on what remains, in eV", "methods_and_checks": ["A threshold is the least energy that an electron has to bring for the parts at rest, with no barrier or resonance calculated, and a negative one means that the step gives out energy. Single points in PySCF, in a triple-zeta basis with diffuse functions (quadruple zeta for CCSD(T)), on ωB97X-D3(BJ) structures, with a shared spin–orbit shift and, unless the value is vertical, zero-point energy. A member may never have been made. Each ion has the lowest form that any start reached. Other isomers weren't searched for, and may lie lower. Thresholds of attachment aren't checked against measurements."], "members": [{"member": "e⁻ + BH2(OH) → BH(OH)⁻ + H (X = H)", "ωB97M-V": 4.33, "PBE0-D3(BJ)": 4.3, "r²SCAN-D4": 4.31, "B2GP-PLYP-D3(BJ)": 4.4, "CCSD(T)": 4.3}, {"member": "e⁻ + BMe2(OH) → BMe(OH)⁻ + CH3 (X = Me)", "ωB97M-V": 4.28, "PBE0-D3(BJ)": 4.29, "r²SCAN-D4": 4.12, "B2GP-PLYP-D3(BJ)": 4.25, "CCSD(T)": 4.14}, {"member": "e⁻ + BF2(OH) → BF(OH)⁻ + F (X = F)", "ωB97M-V": 6.43, "PBE0-D3(BJ)": 6.45, "r²SCAN-D4": 6.54, "B2GP-PLYP-D3(BJ)": 6.53, "CCSD(T)": 6.45}, {"member": "e⁻ + BCl2(OH) → BCl(OH)⁻ (as loosely held pieces) + Cl (X = Cl)", "note": "BCl(OH)⁻ has 1 stretched or broken B–Cl bond (3.95 Å). Without the long bond, its pieces are BOH (Hirshfeld charge -0.41) and Cl (Hirshfeld charge -0.59). So this value isn't comparable with an intact ion's.", "ωB97M-V": 3.14, "PBE0-D3(BJ)": 3.32, "r²SCAN-D4": 3.29, "B2GP-PLYP-D3(BJ)": 3.15, "CCSD(T)": 3.08}], "agreement": {"margin": 0.05, "all methods": {"on_each_member's_sign": {"agree": 4, "disagree": 0}, "on_each_pair's_order": {"agree": 5, "disagree": 0, "too_close_to_tell": 1}}, "PBE0-D3(BJ) against ωB97M-V": {"on_each_member's_sign": {"agree": 4, "disagree": 0}, "on_each_pair's_order": {"agree": 5, "disagree": 0, "too_close_to_tell": 1}, "mean_difference": 0.045, "mean_absolute_difference_as_percent_of_the_mean_size": 1.3, "mean_absolute_difference_in_changes_between_members_as_percent_of_their_mean_size": 6.5}, "r²SCAN-D4 against ωB97M-V": {"on_each_member's_sign": {"agree": 4, "disagree": 0}, "on_each_pair's_order": {"agree": 5, "disagree": 0, "too_close_to_tell": 1}, "mean_difference": 0.02, "mean_absolute_difference_as_percent_of_the_mean_size": 2.4, "mean_absolute_difference_in_changes_between_members_as_percent_of_their_mean_size": 10.7}, "B2GP-PLYP-D3(BJ) against ωB97M-V": {"on_each_member's_sign": {"agree": 4, "disagree": 0}, "on_each_pair's_order": {"agree": 5, "disagree": 0, "too_close_to_tell": 1}, "mean_difference": 0.0375, "mean_absolute_difference_as_percent_of_the_mean_size": 1.2, "mean_absolute_difference_in_changes_between_members_as_percent_of_their_mean_size": 4.5}, "CCSD(T) against ωB97M-V": {"on_each_member's_sign": {"agree": 4, "disagree": 0}, "on_each_pair's_order": {"agree": 5, "disagree": 0, "too_close_to_tell": 1}, "mean_difference": -0.0525, "mean_absolute_difference_as_percent_of_the_mean_size": 1.4, "mean_absolute_difference_in_changes_between_members_as_percent_of_their_mean_size": 5.1}}}]}